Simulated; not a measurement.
{"formula": "AlNb3(PO4)6", "space_group": "R3", "property": "Seebeck coefficient against doping and temperature", "of": {"carriers": "electrons"}, "method": {"name": "Boltzmann equation at a constant relaxation time, on r²SCAN's bands with spin–orbit coupling", "program": "The DFT code and BoltzTraP2 26.3.1", "known_error": "In our only tests with gaps over 1 eV in r²SCAN, on three oxides and TiCoSb, whose gaps reach 2.2 eV, it fell short of all 14 measured coefficients, typically by a third."}, "notes": ["BoltzTraP2 interpolated the bands from 21 k-points that symmetry leaves distinct, and misses further points near the edges by about 4 meV.", "Each mass is that of one parabolic band with as many electrons and the same conductivity or Seebeck coefficient.", "The values without an axis are for grains of all orientations side by side.", "While one sign of carrier conducts, the coefficient depends on how the relaxation time changes with energy, and not on its length. The second set of values has scattering in proportion to the density of states, which in doped crystals missed measurements by more, nearly always falling short, and sometimes had the wrong sign.", "Doping only moves the Fermi level in the static crystal's bands, which is crude at 10²¹ per cm³. Phonon drag and polarons are left out, and whether the crystal can be so doped or so heated isn't calculated.", "The remaining notes are on the crystal's structure and ground state.", "In a wide-gap oxide of Ti, V, Nb, Ta, Mo or W, the gap in r²SCAN is typically 0 to 15% below the measured edge of absorption, by our tests."], "caution": "Some of these results are doubtful; see the notes after them.", "values": {"net_doping_per_cm3": [1e+18, 1e+19, 1e+20, 1e+21], "seebeck_coefficient_microvolt_per_K": {"300 K": [-709, -511, -313, -121], "600 K": [-770, -572, -374, -176], "900 K": [-803, -605, -406, -208]}, "seebeck_coefficient_with_scattering_by_density_of_states_microvolt_per_K": {"300 K": [-653, -455, -259, -82], "600 K": [-742, -543, -346, -154], "900 K": [-786, -588, -389, -194]}, "seebeck_coefficient_by_axis_microvolt_per_K": {"a": {"300 K": [-706, -508, -310, -112], "600 K": [-759, -560, -362, -162], "900 K": [-792, -593, -395, -196]}, "c": {"300 K": [-718, -520, -323, -144], "600 K": [-796, -598, -400, -205], "900 K": [-825, -626, -428, -229]}}, "conductivity_over_relaxation_time_1e18_per_ohm_m_s": {"300 K": [0.0033, 0.033, 0.32, 2.5], "600 K": [0.0018, 0.018, 0.17, 1.5], "900 K": [0.0012, 0.012, 0.12, 1.1]}, "conductivity_over_relaxation_time_by_axis_1e18_per_ohm_m_s": {"a": {"300 K": [0.0036, 0.036, 0.35, 2.7], "600 K": [0.0018, 0.018, 0.18, 1.5], "900 K": [0.0012, 0.012, 0.12, 1.0]}, "c": {"300 K": [0.0026, 0.026, 0.26, 2.0], "600 K": [0.0017, 0.016, 0.16, 1.5], "900 K": [0.0013, 0.013, 0.13, 1.2]}}, "fermi_level_above_the_conduction_band_bottom_eV": {"300 K": [-0.16, -0.1, -0.04, 0.03], "600 K": [-0.38, -0.26, -0.14, -0.02], "900 K": [-0.62, -0.44, -0.26, -0.07]}, "conductivity_mass_in_electron_masses": {"300 K": [8.5, 8.5, 8.8, 11], "600 K": [16, 16, 16, 19], "900 K": [23, 23, 24, 26]}, "seebeck_mass_in_electron_masses": {"300 K": [5.3, 5.3, 5.3, 4.5], "600 K": [4.3, 4.3, 4.2, 3.9], "900 K": [3.7, 3.7, 3.7, 3.4]}, "highest_power_factor_over_relaxation_time_1e10_W_per_m_K2_s": {"300 K": 4.5, "600 K": 4.7, "900 K": 4.7}, "doping_at_that_power_factor_per_cm3": {"300 K": 4e+20, "600 K": 8e+20, "900 K": 1e+21}, "seebeck_coefficient_at_that_power_factor_microvolt_per_K": {"300 K": -190, "600 K": -196, "900 K": -208}, "gap_of_these_bands_eV": 3.39}, "structure": {"cell": {"a": 8.595, "c": 22.054}, "sites": [["Al", "3a", 0, 0, 0.0007], ["Nb", "3a", 0, 0, 0.2183], ["Nb", "3a", 0, 0, 0.4995], ["Nb", "3a", 0, 0, 0.7163], ["P", "9b", 0.0046, 0.728, 0.1048], ["P", "9b", 0.015, 0.2958, 0.6089], ["O", "9b", 0.0182, 0.1979, 0.2658], ["O", "9b", 0.0413, 0.8443, 0.0506], ["O", "9b", 0.0322, 0.2003, 0.5522], ["O", "9b", 0.036, 0.8299, 0.764], ["O", "9b", 0.1645, 0.697, 0.116], ["O", "9b", 0.1664, 0.4679, 0.3297], ["O", "9b", 0.164, 0.6919, 0.8302], ["O", "9b", 0.1802, 0.4722, 0.6181]], "relaxed_in": "r²SCAN", "starting_structure": "a calculated one from the Materials Project"}, "ground_state": {"method": "r²SCAN", "program": "dft", "energy_above_hull_meV_per_atom": 0, "magnetic_order": "none"}, "notes_on_the_results": {"notes": ["The electrons are so heavy that they may hop rather than move in bands, which the calculation assumes.", "The bands have a gap of 3.39 eV, against a gap of 3.40 eV without spin–orbit coupling.", "Within 0.3 eV of their bottom, the conduction bands have minima at the zone-boundary point k = (0, 0, 1.5) (one valley), at Γ (one valley, 0.07 eV higher), at a point near k = (0.08, −0.03, 0.37) (2 valleys, in one spin–orbit branch, 0.15 eV higher), at a point near k = (0.38, −0.3, 0.48) (one valley, in one spin–orbit branch, 0.26 eV higher) and further off at other points. Here k is in the reciprocal axes of the conventional cell. Valleys with a barrier of under 15 meV between them count as one. Where the coupling parts the spins, a valley that is named for a point may lie beside it.", "The highest power factor is sought among the dopings of 10¹⁷ to 10²¹ per cm³ that give the coefficient the carriers' own sign, and leave the Fermi level within 0.5 eV of the gap. At 900 K it is still rising at one of those limits."]}, "run_times": {"this_property": ["r²SCAN+SOC single point with band energies, 2 runs (34 atoms, 25 k-points): 28 s (bands at 18 k-points) and 73 s (bands at 31 k-points) on 16 vCPUs.", "BoltzTraP2, band interpolation and Boltzmann transport (34 atoms, 46 bands, 21 irreducible k-points): 8 s on 4 vCPUs (Intel Xeon).", "BoltzTraP2, band interpolation and search for valleys (34 atoms, 46 bands, 21 irreducible k-points): 2 s on 4 vCPUs (Intel Xeon).", "Together these used 28 vCPU-minutes."]}}